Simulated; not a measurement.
{"formula": "Hf2ZrN4", "space_group": "Cmcm", "property": "band gap under pressure", "method": {"name": "r²SCAN, from cells of slightly less and more volume with the shape and atoms relaxed, at 0 K", "program": "dft", "known_error": "In our tests of r²SCAN on nine mostly stiff crystals without moments, the gap's dE/d ln V was on average 1.0 eV from the measured one and its dE/dP 7 meV per GPa, though a soft crystal's error per GPa can be many times that."}, "notes": ["The slopes leave out spin–orbit coupling, which can change them."], "caution": "The crystal's structure or ground state is in some doubt; see the notes after the results.", "values": {"gap_slope_with_pressure_meV_per_GPa": -12.3, "gap_slope_with_log_volume_eV": 2.99, "least_direct_gap_slope_with_log_volume_eV": 3.09, "hydrostatic_bulk_modulus_GPa": 243}, "structure": {"cell": {"a": 3.105, "b": 10.361, "c": 10.426}, "sites": [["Hf", "8f", 0, 0.3684, 0.0727], ["Zr", "4c", 0, 0.1151, 0.25], ["N", "4a", 0, 0, 0], ["N", "4c", 0, 0.4726, 0.25], ["N", "8f", 0, 0.27, 0.6205]], "relaxed_in": "r²SCAN", "starting_structure": "a calculated one from the Open Quantum Materials Database"}, "ground_state": {"method": "r²SCAN", "program": "dft", "energy_above_hull_meV_per_atom": 0, "band_gap_eV": 0.25, "band_gap_with_spin_orbit_eV": 0.25, "magnetic_order": "none"}, "notes_on_the_results": {"notes": ["With 1% less and more volume (steps of 0.01 in ln V), and the shape and atoms relaxed, the pressure changes by +2.49 and −2.38 GPa, which is a bulk modulus of 243 GPa. Each 1% of volume changes a by 0.28%, b by 0.28% and c by 0.44%.", "The r²SCAN gap changes by −30 meV when squeezed and by +30 meV when stretched, so dE/d ln V is 2.99 eV and dE/dP is −12.3 meV per GPa.", "The least direct gap changes by −31 meV when squeezed and by +31 meV when stretched, so its dE/d ln V is 3.09 eV and its dE/dP is −12.7 meV per GPa.", "The remaining notes are on the crystal's structure and ground state.", "In r²SCAN, a gap as narrow as this crystal's is often half the real one, or less."]}, "run_times": {"this_property": ["r²SCAN relaxation in a fixed cell, 6 runs (14 atoms, 240 k-points): from 12 s (1 step) to 37 s (6 steps) on 16 vCPUs (AMD EPYC), summing to 2.4 min.", "r²SCAN single point with band energies, 3 runs (14 atoms, 180 k-points, bands at 152 k-points): 7 to 8 s each on 16 vCPUs (AMD EPYC), summing to 22 s.", "Together these used 45 vCPU-minutes."]}}